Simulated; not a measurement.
{"material": "amorphous SiO₂/largely crystalline HfO₂ with an oxide layer of 75% La and 25% Lu", "family": "dipole layers between amorphous silica and largely crystalline hafnia", "design": {"dopant": "Lu", "codopant": "La", "share": 75}, "added_cations_1e14_per_cm2": {"La": 5.44, "Lu": 1.81}, "method": "Learned potentials made this structure. NEP89 quenched the two films, and PET-MAD relaxed them, and then, with every mass set to 25 u, melted the middle of the stack at 5000 K, held it at 3200 K for 4.5 ps, cooled it to 1400 K in 9 ps and then to 100 K, and relaxed it. r²SCAN at 500 eV (PAW, Γ point, dipole correction) then relaxed it for up to 12 steps, towards 0.12 eV/Å. Atoms tagged 0 stayed where the potentials put them, and those tagged 2 moved as one body. The undoped stacks' and crystalline oxides' values were calculated beforehand in the DFT code, with the same PAW files. A threshold shift is the vacuum step of a blank, which is the same stack with a layer of HfO₂, less this stack's.", "check_against_measurements": "This method missed its check: for six elements, differences between mean shifts were 0.32 V off, where 0.25 was allowed and predicting no change gives 0.44. That supports a large change's direction, and not its size. The other quantities are unchecked. No measured shift was compared for Lu.", "limits": "There is no silicon channel, gate metal or fixed charge, and the layer was put at the interface by hand. The potentials have no explicit long-range electrostatics. PET-MAD's energies favour large dipoles more than r²SCAN's do, so it probably exaggerates differences between layers. The slab's free faces can set its gap. The melt's height is fixed by an assumed volume for each oxide, which the added thickness mostly repeats.", "note": "This is one small glass. Its step scatters from glass to glass by 0.6 to 1.2 V, depending on the layer, so only the mean of many is a prediction. A state's shares are as the DFT code divides it among the atoms, and another division would give other shares.", "zero_of_the_shifts": "The blank only adds HfO₂ to HfO₂, which should shift nothing, yet its vacuum step lies 0.26 ± 0.05 V from that of the stack with no layer, for an unknown cause. So the zero of these shifts is unsure by about that much, and those from the blank were mostly more negative than the measured ones.", "threshold_shift_of_all_cells_V": {"mean": -0.518, "standard_error": 0.065, "cells": 128, "mean_from_the_stack_with_no_layer": -0.254}, "r2SCAN": {"vacuum_step_hafnia_less_silica_eV": -1.518, "slab_gap_eV": 3.918, "highest_filled_state_shares": {"Si": 0.03, "O": 0.88, "Hf": 0.01, "Lu": 0.08, "La": 0.01}, "lowest_empty_state_shares": {"Si": 0.0, "O": 0.39, "Hf": 0.61, "Lu": 0.0, "La": 0.0}, "threshold_shift_V": -0.087, "largest_force_left_eV_per_angstrom": 0.683, "dopants": {"La": {"effective_coordination_number": 5.25, "oxygen_bond_angstrom": 2.406, "share_of_its_oxygens_on_Si": 0.5, "share_of_its_oxygens_on_Hf": 0.5}, "Lu": {"effective_coordination_number": 6.03, "oxygen_bond_angstrom": 2.215, "share_of_its_oxygens_on_Si": 0.55, "share_of_its_oxygens_on_Hf": 0.36}}, "Si_O_Si_bridges": 41, "oxygens_on_one_Si": 14, "O_O_bonds": 0}, "structure_from_the_learned_potentials": {"cell_angstrom": [10.5, 10.5, 30.0], "elements": "Si Si O O Si O O Si O Si Si Si O O O O Si Si O O O O Si O O O O O Si O Si O O O O O Si O Si O Si O O O O O O O O O Si O Si Si Si Si O Si O O O O O Si Si O O O O O O Si O Hf O Hf O O O O O O O O O Hf O Hf Hf O O O O O O Hf Hf O Hf Hf O O O O O O Hf Hf O Hf Hf Hf O O Hf O Hf O O Hf O Hf O O Hf Hf O Hf O O O O O O Hf O O O O Hf O Hf O O O Lu O La La La O O O O O La O La O O Lu La O O", "tags": "01100001000110100010110101011010010101101011100000010111000111101101010122212111112121121221121211112112222111212221222222221211222111221122111111111111111111111111", "positions_angstrom": [[4.136, 7.156, 6.626], [9.081, 9.91, 13.704], [7.732, 2.091, 11.166], [8.192, 3.64, 8.944], [0.783, 10.255, 6.278], [3.46, 0.611, 9.31], [5.888, 6.121, 8.845], [4.132, 6.223, 11.899], [10.328, 5.417, 8.223], [1.398, 2.364, 6.772], [1.23, 7.497, 6.197], [4.411, 7.019, 14.759], [9.018, 9.588, 12.038], [1.045, 3.868, 6.348], [2.686, 2.915, 10.423], [9.166, 0.664, 9.143], [3.33, 0.616, 7.703], [4.938, 7.411, 9.242], [4.924, 6.489, 13.282], [4.761, 0.127, 7.164], [4.566, 2.856, 13.594], [8.538, 7.085, 12.038], [5.347, 4.935, 7.823], [3.205, 0.91, 12.066], [4.253, 4.158, 8.732], [2.816, 6.8, 15.064], [7.31, 9.97, 7.379], [1.168, 6.185, 10.198], [9.547, 8.166, 11.398], [4.71, 5.647, 6.507], [8.533, 3.303, 10.512], [0.608, 2.029, 8.153], [0.932, 1.259, 5.643], [1.112, 0.744, 10.405], [3.703, 7.352, 8.185], [4.446, 4.795, 11.263], [5.804, 9.42, 7.448], [5.211, 2.372, 10.454], [8.864, 5.583, 12.611], [8.168, 1.87, 6.998], [10.489, 1.558, 9.568], [9.794, 10.191, 6.874], [7.851, 9.252, 14.554], [5.333, 0.363, 13.326], [2.588, 6.324, 12.337], [0.265, 6.257, 5.754], [1.03, 7.616, 7.827], [5.348, 8.243, 6.379], [2.071, 10.156, 7.296], [5.714, 8.797, 8.951], [7.937, 3.423, 7.371], [10.096, 2.833, 10.452], [8.584, 0.428, 7.622], [2.634, 1.295, 10.596], [4.185, 3.564, 10.239], [1.095, 6.428, 11.806], [6.418, 3.913, 7.194], [10.377, 4.962, 6.661], [2.784, 7.264, 5.769], [4.513, 7.38, 10.796], [0.561, 7.963, 11.98], [8.364, 4.614, 11.415], [8.194, 5.332, 14.026], [0.256, 6.779, 8.992], [4.02, 1.359, 13.49], [4.065, 3.332, 16.378], [2.973, 2.084, 7.073], [9.687, 7.814, 9.77], [0.846, 8.879, 5.427], [0.039, 5.497, 12.62], [8.918, 4.305, 6.416], [8.567, 1.62, 15.404], [3.586, 0.299, 24.509], [10.205, 7.297, 23.045], [6.072, 2.047, 22.745], [8.688, 5.581, 20.476], [6.069, 5.546, 22.752], [1.802, 0.039, 17.212], [4.684, 5.299, 18.752], [4.782, 3.756, 20.872], [4.934, 9.025, 18.997], [2.231, 3.784, 20.555], [0.82, 9.045, 22.753], [1.909, 8.726, 19.393], [0.818, 5.548, 22.759], [0.577, 7.341, 18.86], [3.14, 0.91, 14.824], [2.292, 2.048, 24.137], [6.009, 0.236, 18.686], [8.834, 3.796, 24.514], [8.795, 2.052, 22.55], [4.805, 0.339, 16.959], [9.947, 0.26, 20.886], [3.548, 2.054, 22.553], [6.988, 4.584, 17.409], [10.205, 3.797, 23.042], [3.421, 2.071, 20.405], [10.364, 9.283, 14.493], [0.74, 3.753, 19.143], [8.601, 1.943, 20.336], [6.07, 9.046, 22.75], [7.04, 9.551, 17.392], [7.458, 4.001, 20.311], [3.546, 9.045, 22.557], [3.583, 3.796, 24.512], [8.792, 5.546, 22.557], [2.291, 5.546, 24.142], [3.593, 9.16, 20.433], [4.674, 2.051, 18.772], [0.891, 0.29, 19.026], [2.291, 9.045, 24.14], [3.319, 1.574, 16.91], [8.834, 0.299, 24.504], [8.832, 7.297, 24.515], [7.54, 9.045, 24.138], [9.257, 0.654, 16.472], [10.208, 0.297, 23.037], [6.393, 3.796, 24.563], [3.543, 5.546, 22.555], [7.542, 2.048, 24.134], [3.582, 7.296, 24.51], [4.958, 0.297, 23.039], [6.395, 0.299, 24.563], [1.143, 3.795, 24.569], [3.559, 5.425, 20.428], [7.54, 5.545, 24.14], [10.079, 7.305, 20.87], [6.073, 3.666, 18.882], [1.145, 0.298, 24.563], [1.142, 7.299, 24.573], [6.392, 7.297, 24.566], [2.134, 2.131, 18.64], [7.248, 1.971, 18.799], [4.751, 0.379, 20.873], [4.954, 3.796, 23.038], [8.794, 9.043, 22.555], [5.184, 6.083, 15.835], [4.304, 7.266, 20.929], [0.82, 2.049, 22.75], [4.955, 7.295, 23.039], [6.908, 1.627, 15.462], [8.694, 9.008, 20.454], [7.613, 7.268, 20.0], [2.24, 0.399, 20.509], [9.943, 3.8, 20.889], [9.09, 9.037, 16.541], [10.116, 2.008, 19.016], [1.993, 9.093, 15.357], [2.954, 5.263, 16.858], [6.188, 3.857, 14.969], [4.582, 8.587, 15.042], [7.451, 0.02, 20.268], [0.609, 7.596, 16.904], [0.958, 4.194, 17.191], [8.857, 3.187, 15.487], [9.346, 5.201, 16.297], [8.948, 1.02, 13.87], [6.278, 7.164, 17.857], [8.256, 7.11, 16.891], [9.857, 9.174, 18.766], [6.043, 10.158, 15.292], [6.248, 0.597, 11.175], [9.88, 5.491, 18.864], [2.032, 5.923, 19.146]]}, "structure_after_r2SCAN": {"cell_angstrom": [10.5, 10.5, 30.0], "elements": "Si Si O O Si O O Si O Si Si Si O O O O Si Si O O O O Si O O O O O Si O Si O O O O O Si O Si O Si O O O O O O O O O Si O Si Si Si Si O Si O O O O O Si Si O O O O O O Si O Hf O Hf O O O O O O O O O Hf O Hf Hf O O O O O O Hf Hf O Hf Hf O O O O O O Hf Hf O Hf Hf Hf O O Hf O Hf O O Hf O Hf O O Hf Hf O Hf O O O O O O Hf O O O O Hf O Hf O O O Lu O La La La O O O O O La O La O O Lu La O O", "tags": "01100001000110100010110101011010010101101011100000010111000111101101010122212111112121121221121211112112222111212221222222221211222111221122111111111111111111111111", "positions_angstrom": [[4.136, 7.156, 6.626], [9.607, 10.029, 13.491], [7.768, 2.879, 11.614], [8.192, 3.64, 8.944], [0.783, 10.255, 6.278], [3.46, 0.611, 9.31], [5.888, 6.121, 8.845], [4.326, 6.059, 11.786], [10.328, 5.417, 8.223], [1.398, 2.364, 6.772], [1.23, 7.497, 6.197], [4.859, 6.774, 14.597], [9.533, 9.78, 11.842], [1.045, 3.868, 6.348], [2.933, 2.818, 10.572], [9.166, 0.664, 9.143], [3.33, 0.616, 7.703], [4.938, 7.411, 9.242], [5.245, 6.444, 13.055], [4.761, 0.127, 7.164], [5.143, 2.254, 13.033], [8.88, 7.366, 12.202], [5.347, 4.935, 7.823], [3.216, 0.613, 11.992], [4.253, 4.158, 8.732], [3.246, 6.721, 14.825], [7.31, 9.97, 7.379], [1.206, 6.11, 10.142], [9.907, 8.281, 11.357], [4.71, 5.647, 6.507], [8.666, 3.631, 10.506], [0.608, 2.029, 8.153], [0.932, 1.259, 5.643], [1.112, 0.792, 10.414], [3.703, 7.352, 8.185], [4.78, 4.636, 11.223], [5.804, 9.42, 7.448], [5.491, 2.264, 10.132], [9.094, 5.777, 12.476], [8.168, 1.87, 6.998], [10.487, 1.577, 9.568], [9.794, 10.191, 6.874], [8.333, 9.375, 14.254], [5.38, -0.273, 13.146], [2.783, 5.993, 12.238], [0.265, 6.257, 5.754], [1.03, 7.616, 7.827], [5.348, 8.243, 6.379], [2.071, 10.156, 7.296], [5.714, 8.797, 8.951], [7.937, 3.423, 7.371], [10.095, 2.854, 10.446], [8.584, 0.428, 7.622], [2.675, 1.209, 10.602], [4.405, 3.428, 10.18], [1.318, 6.357, 11.74], [6.418, 3.913, 7.194], [10.377, 4.962, 6.661], [2.784, 7.264, 5.769], [4.474, 7.304, 10.758], [0.938, 7.952, 11.854], [8.841, 5.164, 10.986], [8.249, 5.254, 13.708], [0.256, 6.779, 8.992], [4.234, 0.916, 13.258], [4.302, 3.117, 15.862], [2.973, 2.084, 7.073], [9.8, 7.873, 9.766], [0.846, 8.879, 5.427], [0.243, 5.588, 12.711], [8.918, 4.305, 6.416], [8.937, 1.599, 15.122], [3.942, 0.161, 24.111], [10.562, 7.158, 22.648], [6.428, 1.909, 22.348], [8.995, 5.45, 20.083], [6.426, 5.408, 22.355], [2.173, -0.139, 16.959], [4.969, 5.13, 18.347], [5.142, 3.635, 20.487], [5.252, 8.884, 18.589], [2.585, 3.646, 20.214], [1.177, 8.907, 22.355], [2.265, 8.533, 19.082], [1.174, 5.41, 22.361], [0.922, 7.195, 18.535], [3.365, 0.719, 14.625], [2.649, 1.91, 23.74], [6.332, 0.125, 18.385], [9.19, 3.658, 24.116], [9.151, 1.914, 22.152], [5.204, 0.256, 16.624], [10.314, 0.111, 20.51], [3.904, 1.916, 22.156], [7.444, 4.604, 17.279], [10.562, 3.659, 22.644], [3.762, 1.95, 20.026], [10.831, 9.318, 14.285], [1.082, 3.649, 18.795], [8.928, 1.82, 19.963], [6.427, 8.908, 22.352], [7.456, 9.48, 17.145], [7.81, 3.82, 20.043], [3.902, 8.907, 22.159], [3.94, 3.658, 24.114], [9.148, 5.408, 22.159], [2.648, 5.408, 23.744], [3.951, 9.008, 20.042], [4.997, 1.967, 18.39], [1.208, 0.186, 18.712], [2.648, 8.907, 23.743], [3.66, 1.421, 16.612], [9.191, 0.161, 24.106], [9.189, 7.159, 24.118], [7.897, 8.907, 23.74], [9.611, 0.657, 16.213], [10.565, 0.159, 22.639], [6.749, 3.657, 24.165], [3.899, 5.408, 22.158], [7.899, 1.91, 23.736], [3.939, 7.158, 24.112], [5.315, 0.159, 22.641], [6.752, 0.161, 24.165], [1.499, 3.657, 24.171], [3.896, 5.291, 20.035], [7.897, 5.407, 23.742], [10.4, 7.166, 20.489], [6.436, 3.568, 18.586], [1.502, 0.16, 24.166], [1.499, 7.161, 24.175], [6.749, 7.159, 24.168], [2.452, 2.03, 18.297], [7.568, 1.86, 18.434], [5.124, 0.248, 20.459], [5.311, 3.658, 22.64], [9.151, 8.905, 22.157], [5.514, 5.607, 15.5], [4.671, 7.119, 20.532], [1.177, 1.91, 22.352], [5.312, 7.156, 22.642], [7.288, 1.449, 14.948], [9.01, 8.872, 20.067], [7.948, 7.145, 19.589], [2.61, 0.261, 20.133], [10.304, 3.706, 20.507], [9.479, 9.003, 16.267], [10.451, 1.891, 18.681], [2.38, 8.925, 15.147], [3.256, 5.02, 16.49], [6.57, 3.641, 14.467], [5.318, 8.156, 15.306], [7.813, -0.073, 19.944], [0.921, 7.44, 16.576], [1.236, 4.047, 16.824], [9.024, 3.189, 15.231], [9.677, 5.181, 15.964], [9.535, 1.135, 13.624], [6.582, 7.052, 17.395], [8.532, 7.103, 16.336], [10.215, 9.044, 18.419], [6.46, 9.958, 15.069], [6.697, 0.991, 11.45], [10.192, 5.387, 18.484], [2.329, 5.726, 18.787]]}, "run_times": ["melt and quench of 2 cells with the learned potential PET-MAD, 64 runs (164 atoms): 2,238 to 6,788 s each on 4 vCPUs (AMD EPYC, Intel Xeon).", "r²SCAN relaxation, 128 runs (164 atoms): 142 to 1,430 s each on 16 vCPUs (AMD EPYC, Intel Xeon).", "HSE06 single point, 4 runs (164 atoms): 454 to 847 s each on 16 vCPUs (AMD EPYC, Intel Xeon)."]}